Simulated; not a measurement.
{"formula": "AgIn5Se8", "space_group": "P-42m", "property": "point defect", "of": {"defect": "Se on In's site", "site": ["In", "4m", 0, 0.5, 0.2453]}, "method": {"name": "HSE06 supercell at one k-point, with the atoms held where r²SCAN+rVV10 left them after a search in PBEsol, and corrected for its size", "program": "VASP 6.6.1, with our DFT code for the band gap and the permittivities, and pydefect 0.10.1 for the correction"}, "notes": ["Charges from +3 to −1 were calculated, in a supercell of 56 atoms whose images lie 11.6 Å apart. There, at one mean-value k-point, away from Γ, VASP relaxed 20 defect structures with PBEsol, and then, with r²SCAN+rVV10, the best at each charge that the defect held. A relaxation stops, often at its first step in the second functional, once it is predicted to gain under 4 meV more in the first or 8 meV in the second, and that gain is counted. One that runs out of steps may have up to 50 meV left. The size correction (after Kumagai and Oba) uses a static permittivity of 10.4 to 11.5 by axis. Of two sites it is on the one that is lowest at a charge of +3, by 0.40 eV in PBEsol. Its other charges were started only there, and on another site its levels may differ.", "Only the nearest neighbours are listed, so longer bonds may be left out.", "The remaining notes are on the crystal's structure and ground state.", "A real form can lie above another if it is made at high pressure or temperature. DFT can also misrank two forms, as r²SCAN puts rutile above anatase, and hcp Co above bcc.", "r²SCAN+rVV10 puts Cu's and Ag's filled d levels too high, so such a compound's gap is typically 0.6 to 1.1 eV too narrow, and can close."], "structure": {"cell": {"a": 5.799, "c": 11.761}, "sites": [["Ag", "1a", 0, 0, 0], ["In", "1b", 0.5, 0.5, 0.5], ["In", "4m", 0, 0.5, 0.2453], ["Se", "4n", 0.225, 0.225, 0.3883], ["Se", "4n", 0.2754, 0.2754, 0.8836]], "relaxed_in": "r²SCAN+rVV10", "starting_structure": "a measured one from the Crystallography Open Database"}, "values": {"host_band_gap_eV": 1.18, "stable_charges": [1, 0, -1], "transition_levels": [{"charges": "+1/0", "above_valence_band_eV": 0.23, "below_conduction_band_eV": 0.95}, {"charges": "0/-1", "above_valence_band_eV": 0.62, "below_conduction_band_eV": 0.56}]}, "ground_state": {"method": "r²SCAN+rVV10", "program": "our DFT code", "energy_above_hull_meV_per_atom": 6, "magnetic_order": "none"}, "notes_on_the_results": {"notes": ["VASP then ran HSE06 on three of the defect's structures and on the perfect cell, with the atoms held. Those are the states that were stable in r²SCAN or might become so, and the hybrid hasn't tested any other charge. The valence-band top is the perfect cell's highest level, moved by r²SCAN's step from its k-point to the true top, and the gap of 1.2 eV is HSE06's by our DFT code.", "As the Fermi level rises through the gap, the defect's charge goes from +1 to 0, then −1. (+1/0) lies 0.23 eV above the valence-band top and 0.95 eV below the conduction-band bottom. (0/−1) lies 0.62 eV above the valence-band top and 0.56 eV below the conduction-band bottom.", "Counting from the valence-band top, the study from r²SCAN+rVV10's energies, in the same gap, has (+1/0) at 0.35 eV; (0/−1) at 0.75 eV.", "At a charge of +1, it has 4 Se at 2.42 to 2.93 Å, where In had 4 Se at 2.56 to 2.66 Å, and lies 0.5 Å off the site. At a charge of 0, with one unpaired electron and 54% of the atoms' spin on two Se, it has 3 Se at 2.43 to 2.86 Å, where In had 4 Se at 2.56 to 2.66 Å (of which 1 Se is now 3.34 Å away), and lies 0.7 Å off the site. At a charge of −1, it has 3 Se at 2.47 to 2.85 Å, where In had 4 Se at 2.56 to 2.66 Å (of which 1 Se is now 3.58 Å away), and lies 0.9 Å off the site.", "The remaining notes are on the crystal's structure and ground state.", "The crystal lies 6 meV per atom above another structure of this formula, one built by analogy with a form of AgIn₅S₈, in space group F-43m."], "on_the_method": {"known_error": "This sort of defect wasn't checked systematically, but donors' levels deeper than 0.1 eV were 0.3 eV from measured ones on average, and anion vacancies' 0.5 eV."}}, "run_times": {"this_property": ["Our DFT code, r²SCAN single point, 2 runs (14 atoms): 17 s (32 k-points) and 29 s (100 k-points) on 4 vCPUs (AMD EPYC).", "Our DFT code, r²SCAN single point with band energies (14 atoms, 64 k-points, bands at 59 k-points): 21 s on 16 vCPUs (AMD EPYC).", "Our DFT code, r²SCAN single point with band energies (14 atoms, 64 k-points, bands at 14 k-points): 31 s on 4 vCPUs (AMD EPYC).", "Our DFT code, HSE06 single point with band energies (14 atoms, 75 k-points, bands at 2 k-points): 4.1 min on 16 vCPUs (AMD EPYC).", "Our DFT code, r²SCAN single point with band energies (14 atoms, 75 k-points, bands at 4 k-points): 15 s on 4 vCPUs (AMD EPYC).", "Our DFT code, r²SCAN DFPT Γ-point phonons, permittivity and Born charges with their ground state (14 atoms, 100 k-points, 405-point k-mesh for the density and further k-points of its own for the field's response): 4.1 min on 16 vCPUs (AMD EPYC).", "pydefect, finite-size charge corrections, 22 runs: 2 to 4 s each on 4 vCPUs (AMD EPYC), summing to 58 s.", "Its runs, timed or not, include those on the perfect crystal, and the semilocal search for the defect's structures."]}}